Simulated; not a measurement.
{"series": "AlN with 8 X on cation sites and 8 Si on cation sites, in a cell of 48 formula units, as a film at +2% strain", "what_changes": "the element X", "about": "These values are gathered from the members' own records, and the series may have further members that aren't given here. A pair of members is compared in the methods that have both. The methods disagree on it if two put it in opposite orders, each by more than any stated margin, and it's otherwise too close to tell if one is within that margin. Signs are counted likewise. A percentage is null where the mean size is within the margin. Agreement between methods doesn't show that they're right.", "quantities": [{"quantity": "the wurtzite phase's gap, in eV", "methods_and_checks": ["DFT, from structures that the learned potential PET-MAD proposed. Each semilocal functional has its own relaxations, and any other method is a single point on those of r²SCAN+rVV10. A film is a bulk cell, strained from its own composition's stress-free wurtzite phase. The gap counts a defect's level. The nearest checks against measurements follow. The HSE06 gap, against AlScN, AlBN, AlYN and ZnMgO films: 12% off on 13 values (mark 10%); the changes are 39% off; 7 of 8 go the right way. This missed our marks."], "members": [{"member": "Mg", "r²SCAN+rVV10": 3.34, "r²SCAN": 3.35, "PBEsol": 2.7, "LDA": 2.94, "HSE06": 4.14}, {"member": "Ca", "r²SCAN+rVV10": 2.74, "r²SCAN": 2.74, "PBEsol": 2.2, "LDA": 2.4, "HSE06": 3.5}, {"member": "Zn", "r²SCAN+rVV10": 3.0, "r²SCAN": 3.01, "PBEsol": 2.44, "LDA": 2.68, "HSE06": 3.86}], "agreement": {"margin": 0.03, "all methods": {"on_each_member's_sign": {"agree": 3, "disagree": 0}, "on_each_pair's_order": {"agree": 3, "disagree": 0}}, "r²SCAN against r²SCAN+rVV10": {"on_each_member's_sign": {"agree": 3, "disagree": 0}, "on_each_pair's_order": {"agree": 3, "disagree": 0}, "mean_difference": 0.00667, "mean_absolute_difference_as_percent_of_the_mean_size": 0.2, "mean_absolute_difference_in_changes_between_members_as_percent_of_their_mean_size": 1.7}, "PBEsol against r²SCAN+rVV10": {"on_each_member's_sign": {"agree": 3, "disagree": 0}, "on_each_pair's_order": {"agree": 3, "disagree": 0}, "mean_difference": -0.58, "mean_absolute_difference_as_percent_of_the_mean_size": 19.2, "mean_absolute_difference_in_changes_between_members_as_percent_of_their_mean_size": 16.7}, "LDA against r²SCAN+rVV10": {"on_each_member's_sign": {"agree": 3, "disagree": 0}, "on_each_pair's_order": {"agree": 3, "disagree": 0}, "mean_difference": -0.353, "mean_absolute_difference_as_percent_of_the_mean_size": 11.7, "mean_absolute_difference_in_changes_between_members_as_percent_of_their_mean_size": 13.3}, "HSE06 against r²SCAN+rVV10": {"on_each_member's_sign": {"agree": 3, "disagree": 0}, "on_each_pair's_order": {"agree": 3, "disagree": 0}, "mean_difference": 0.807, "mean_absolute_difference_as_percent_of_the_mean_size": 26.7, "mean_absolute_difference_in_changes_between_members_as_percent_of_their_mean_size": 16.7}}}, {"quantity": "the barrier to uniform reversal by the layered hexagonal structure, in meV per formula unit", "methods_and_checks": ["DFT, from structures that the learned potential PET-MAD proposed. Each semilocal functional has its own relaxations, and any other method is a single point on those of r²SCAN+rVV10. A film is a bulk cell, strained from its own composition's stress-free wurtzite phase. A barrier is its top over the starting state, so it leaves out the larger climb from any lower structure on the way. Barriers have no measured values. The nearest checks against measurements follow, for r²SCAN+rVV10. The steepest slope of a uniform reversal's energy against its polarisation, in stress-free cells, against alloy films' coercive fields: 4.0 times as large on 9 values (mark 50%). This missed our marks. In clamped AlScN it's 6 times. Films switch by nuclei and moving walls. That slope's relative changes, against those of coercive fields: the changes are 39% off; 12 of 14 go the right way. This met our marks."], "members": [{"member": "Mg", "r²SCAN+rVV10": 298.9, "r²SCAN": 307.1, "PBEsol": 263.4, "LDA": 262.8, "HSE06": 298.8}, {"member": "Ca", "r²SCAN+rVV10": 367.8, "r²SCAN": 373.9, "PBEsol": 319.1, "LDA": 319.6, "HSE06": 368.8}, {"member": "Zn", "r²SCAN+rVV10": 381.9, "r²SCAN": 388.3, "PBEsol": 343.2, "LDA": 350.4, "HSE06": 384.0}], "agreement": {"margin": 2.0, "all methods": {"on_each_member's_sign": {"agree": 3, "disagree": 0}, "on_each_pair's_order": {"agree": 3, "disagree": 0}}, "r²SCAN against r²SCAN+rVV10": {"on_each_member's_sign": {"agree": 3, "disagree": 0}, "on_each_pair's_order": {"agree": 3, "disagree": 0}, "mean_difference": 6.9, "mean_absolute_difference_as_percent_of_the_mean_size": 2.0, "mean_absolute_difference_in_changes_between_members_as_percent_of_their_mean_size": 2.5}, "PBEsol against r²SCAN+rVV10": {"on_each_member's_sign": {"agree": 3, "disagree": 0}, "on_each_pair's_order": {"agree": 3, "disagree": 0}, "mean_difference": -41.0, "mean_absolute_difference_as_percent_of_the_mean_size": 11.7, "mean_absolute_difference_in_changes_between_members_as_percent_of_their_mean_size": 15.9}, "LDA against r²SCAN+rVV10": {"on_each_member's_sign": {"agree": 3, "disagree": 0}, "on_each_pair's_order": {"agree": 3, "disagree": 0}, "mean_difference": -38.6, "mean_absolute_difference_as_percent_of_the_mean_size": 11.0, "mean_absolute_difference_in_changes_between_members_as_percent_of_their_mean_size": 20.1}, "HSE06 against r²SCAN+rVV10": {"on_each_member's_sign": {"agree": 3, "disagree": 0}, "on_each_pair's_order": {"agree": 3, "disagree": 0}, "mean_difference": 1.0, "mean_absolute_difference_as_percent_of_the_mean_size": 0.3, "mean_absolute_difference_in_changes_between_members_as_percent_of_their_mean_size": 2.7}}}, {"quantity": "the barrier on the lowest free path found, in meV per formula unit", "methods_and_checks": ["DFT, from structures that the learned potential PET-MAD proposed. Each semilocal functional has its own relaxations, and any other method is a single point on those of r²SCAN+rVV10. A film is a bulk cell, strained from its own composition's stress-free wurtzite phase. A barrier is its top over the starting state, so it leaves out the larger climb from any lower structure on the way. On a free path the rows of atoms needn't reverse in step, so its barrier depends on the cell's size. The main method is r²SCAN+rVV10. The other methods have only the saddle that is highest in the main one. Barriers have no measured values. The nearest checks against measurements follow, for r²SCAN+rVV10. The steepest slope of a uniform reversal's energy against its polarisation, in stress-free cells, against alloy films' coercive fields: 4.0 times as large on 9 values (mark 50%). This missed our marks. In clamped AlScN it's 6 times. Films switch by nuclei and moving walls. That slope's relative changes, against those of coercive fields: the changes are 39% off; 12 of 14 go the right way. This met our marks."], "members": [{"member": "Mg", "r²SCAN+rVV10": 79.6, "r²SCAN": 77.3, "PBEsol": 76.0, "LDA": 78.5, "HSE06": 77.6}, {"member": "Ca", "r²SCAN+rVV10": 65.6, "r²SCAN": 65.7, "PBEsol": 61.2, "LDA": 61.4, "HSE06": 66.5}, {"member": "Zn", "r²SCAN+rVV10": 88.7, "r²SCAN": 86.0, "PBEsol": 85.5, "LDA": 88.4, "HSE06": 86.9}], "agreement": {"margin": 2.0, "all methods": {"on_each_member's_sign": {"agree": 3, "disagree": 0}, "on_each_pair's_order": {"agree": 3, "disagree": 0}}, "r²SCAN against r²SCAN+rVV10": {"on_each_member's_sign": {"agree": 3, "disagree": 0}, "on_each_pair's_order": {"agree": 3, "disagree": 0}, "mean_difference": -1.63, "mean_absolute_difference_as_percent_of_the_mean_size": 2.2, "mean_absolute_difference_in_changes_between_members_as_percent_of_their_mean_size": 12.1}, "PBEsol against r²SCAN+rVV10": {"on_each_member's_sign": {"agree": 3, "disagree": 0}, "on_each_pair's_order": {"agree": 3, "disagree": 0}, "mean_difference": -3.73, "mean_absolute_difference_as_percent_of_the_mean_size": 4.8, "mean_absolute_difference_in_changes_between_members_as_percent_of_their_mean_size": 5.2}, "LDA against r²SCAN+rVV10": {"on_each_member's_sign": {"agree": 3, "disagree": 0}, "on_each_pair's_order": {"agree": 3, "disagree": 0}, "mean_difference": -1.87, "mean_absolute_difference_as_percent_of_the_mean_size": 2.4, "mean_absolute_difference_in_changes_between_members_as_percent_of_their_mean_size": 16.9}, "HSE06 against r²SCAN+rVV10": {"on_each_member's_sign": {"agree": 3, "disagree": 0}, "on_each_pair's_order": {"agree": 3, "disagree": 0}, "mean_difference": -0.967, "mean_absolute_difference_as_percent_of_the_mean_size": 2.0, "mean_absolute_difference_in_changes_between_members_as_percent_of_their_mean_size": 12.6}}}, {"quantity": "the polarisation that reverses by the layered hexagonal structure, in μC/cm²", "methods_and_checks": ["DFT, from structures that the learned potential PET-MAD proposed. Each semilocal functional has its own relaxations, and any other method is a single point on those of r²SCAN+rVV10. A film is a bulk cell, strained from its own composition's stress-free wurtzite phase. The nearest checks against measurements follow, for r²SCAN+rVV10. The polarisation, against the remanent one of AlScN, AlBN, AlYN, AlGdN, GaScN and ZnMgO films: 7% off on 15 values (mark 10%); the changes are 37% off; 6 of 6 go the right way. This met our marks."], "members": [{"member": "Mg", "r²SCAN+rVV10": 125.1, "r²SCAN": 125.1, "PBEsol": 123.6, "LDA": 125.5}, {"member": "Ca", "r²SCAN+rVV10": 118.9, "r²SCAN": 118.7, "PBEsol": 117.5, "LDA": 119.1}, {"member": "Zn", "r²SCAN+rVV10": 129.5, "r²SCAN": 129.3, "PBEsol": 128.4, "LDA": 130.5}], "agreement": {"margin": 0.3, "all methods": {"on_each_member's_sign": {"agree": 3, "disagree": 0}, "on_each_pair's_order": {"agree": 3, "disagree": 0}}, "r²SCAN against r²SCAN+rVV10": {"on_each_member's_sign": {"agree": 3, "disagree": 0}, "on_each_pair's_order": {"agree": 3, "disagree": 0}, "mean_difference": -0.133, "mean_absolute_difference_as_percent_of_the_mean_size": 0.1, "mean_absolute_difference_in_changes_between_members_as_percent_of_their_mean_size": 1.9}, "PBEsol against r²SCAN+rVV10": {"on_each_member's_sign": {"agree": 3, "disagree": 0}, "on_each_pair's_order": {"agree": 3, "disagree": 0}, "mean_difference": -1.33, "mean_absolute_difference_as_percent_of_the_mean_size": 1.1, "mean_absolute_difference_in_changes_between_members_as_percent_of_their_mean_size": 3.8}, "LDA against r²SCAN+rVV10": {"on_each_member's_sign": {"agree": 3, "disagree": 0}, "on_each_pair's_order": {"agree": 3, "disagree": 0}, "mean_difference": 0.533, "mean_absolute_difference_as_percent_of_the_mean_size": 0.4, "mean_absolute_difference_in_changes_between_members_as_percent_of_their_mean_size": 7.5}}}]}